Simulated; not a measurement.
{"formula": "TiVAl2", "space_group": "I4/mmm", "property": "magnetic ground state among collinear orders", "method": {"name": "r²SCAN", "program": "dft", "known_error": "On metals of V to Ni other than oxides and halides in our tests, it told rightly whether a magnet has a net moment or is an antiferromagnet in 82 of 96, made strong magnets' net moments 14% too large on average, and gave moments to 13 of 22 that have no magnetic order. Its competing phases and elements may have used any of our builds. Put on one zero, their energies agreed within 0.13 meV per atom in nine of ten, but about one magnetic run in fifty ended in another state."}, "notes": ["The moments are spins alone, and a site's is that within a sphere whose radius is about 0.4 of its atom's shortest bond.", "Moments that are too large can reverse the polarisation's sign, as they do in iron.", "In our tests r²SCAN made most magnetic metals' net moments too large, a few by over half. A weak moment can be several times too large, and even a large one may not be real."], "caution": "Some of these results are doubtful; see the notes after them.", "values": {"magnetic_order": "ferrimagnetic", "kind_of_order_is_decided_in_this_method": true, "net_moment_μB_per_formula_unit": 0.34, "magnetisation_T": 0.065, "site_moments_μB": {"Ti": -0.79, "V": 1.3, "Al": -0.04}, "spin_polarisation_at_fermi_level_percent": -5, "list_of_orders": [{"order": "the ground state's order (spins opposed in all of the Ti–V pairs at 2.77 Å)", "energy_meV_per_magnetic_atom": 0}, {"order": "no moments", "energy_meV_per_magnetic_atom": 35}]}, "structure": {"cell": {"a": 3.912, "c": 7.998}, "sites": [["Ti", "2a", 0, 0, 0], ["V", "2b", 0, 0, 0.5], ["Al", "4d", 0, 0.5, 0.25]], "relaxed_in": "r²SCAN", "starting_structure": "a calculated one from the Alexandria database"}, "ground_state": {"method": "r²SCAN", "program": "dft", "energy_above_hull_meV_per_atom": 23}, "notes_on_the_results": {"notes": ["By their coarse meshes of k-points, the list's energies can be several meV off.", "The polarisation is averaged over about 0.1 eV, and is negative since it favours the minority spin.", "Spins are opposed in all of the Ti–V pairs at 2.77 Å and in none of the Ti–Ti pairs at 3.91 Å.", "This is the lowest state found from 11 collinear starts. The list's distances and energies, per Ti or V atom, are from rougher runs with fewer k-points, on the structure relaxed from parallel spins. Some spins of a parallel start turned over by themselves, so there is no relaxed parallel state to compare with."]}}